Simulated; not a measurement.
{"formula": "CsTl2CaCl5", "space_group": "Immm", "property": "refractive index and optical absorption", "method": {"name": "r²SCAN+rVV10 by independent particles, moved to HSE06's gap, without excitons, local fields, phonons or spin–orbit coupling", "program": "dft", "known_error": "In our tests on 54 crystals with direct gaps over 1.2 eV, it missed the refractive index measured below the gap by 3% on average, while Abbe numbers were about a quarter too high, and absorption near the edge was often only half the measured."}, "notes": ["If p, d or f levels of Tl form a band edge, spin–orbit coupling mixes them, which can shrink the spread between polarisations.", "The onsets share the error of HSE06's gap. In our tests on ten halides of Tl or Pb, HSE06 without spin–orbit coupling missed the measured gap by 0.3 eV on average, either way.", "In our tests on five halides of Tl or Pb, HSE06's gap with the coupling was 0.4 to 1.0 eV narrower than the measured one.", "Coordinates of k are in the reciprocal axes of the conventional cell.", "The remaining notes are on the crystal's structure and ground state.", "Without spin–orbit coupling, the gap in r²SCAN+rVV10 of a halide of Tl or Pb is typically about 10% too narrow.", "With spin–orbit coupling a gap in r²SCAN+rVV10 is usually too narrow, so it needn't be nearer the real one than the gap without."], "caution": "Some of these results are doubtful; see the notes after them.", "values": {"refractive_index_at_long_wavelengths": 1.8, "electronic_permittivity": 3.24, "refractive_index_at_589_nm": 1.84, "refractive_index_at_589_nm_by_polarisation": {"along a": 1.83, "along b": 1.82, "along c": 1.88}, "birefringence_at_long_wavelengths": 0.049, "birefringence_at_589_nm": 0.055, "abbe_number": 28, "onset_of_direct_absorption_at_1_per_μm_eV": 5.01, "onset_above_band_gap_eV": 0.03, "onset_of_direct_absorption_at_10_per_μm_eV": 5.44, "direct_absorption_at_589_nm_per_μm": 0, "efficiency_of_an_ideal_solar_cell_0.5_μm_thick_by_direct_absorption_percent": 0.0}, "structure": {"cell": {"a": 5.203, "b": 7.499, "c": 15.221}, "sites": [["Cs", "2a", 0, 0, 0], ["Tl", "4j", 0.5, 0, 0.2901], ["Ca", "2c", 0.5, 0.5, 0], ["Cl", "2d", 0.5, 0, 0.5], ["Cl", "8l", 0, 0.2482, 0.3704]], "relaxed_in": "r²SCAN+rVV10", "starting_structure": "a calculated one from the Alexandria database"}, "ground_state": {"method": "r²SCAN+rVV10", "program": "dft", "energy_above_hull_meV_per_atom": 55, "magnetic_order": "none"}, "notes_on_the_results": {"notes": ["Every transition is moved up by 0.61 eV, which makes the least direct gap 4.98 eV, as in HSE06. That is also its band gap.", "The transition across r²SCAN+rVV10's least direct gap, at the zone-boundary point k = (0, 0, 1), is allowed: its Kane energy 2|p|²/m is 2.34 eV, as a mean over polarisations (0.00 along a, 0.00 along b and 7.0 along c).", "Some polarisation reaches 1 per μm at 4.98 eV, and at 5.35 eV all of them do, a spread of 0.37 eV. By axis, it is first reached at 5.35 eV along a, 5.32 eV along b and 4.98 eV along c.", "Up to 12 eV, the mean ε₂, smoothed by 0.1 eV, has peaks of 5.5 at 6.6 eV, 5.1 at 7.6 eV, 2.8 at 9.1 eV and 2.8 at 10.4 eV.", "Spin–orbit coupling, which is left out, narrows the least direct gap by 0.34 eV, and may move the onsets by as much."]}, "run_times": {"this_property": ["HSE06 single point with band energies (9 atoms, 16 k-points, bands at 6 k-points): 6 s on 16 vCPUs (AMD EPYC).", "r²SCAN+rVV10 single point with independent-particle optics (9 atoms, 72 k-points, 36-point k-mesh for the optics, 97 bands, k·p interpolation between the k-points): 74 s on 4 vCPUs (Intel Xeon).", "r²SCAN+rVV10 single point with independent-particle optics (9 atoms, 72 k-points, 1 k-point for the optics, 30 empty bands): 30 s on 4 vCPUs (Intel Xeon).", "Together these used 8.5 vCPU-minutes."]}}